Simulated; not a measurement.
{"formula": "Sr4Sb6O19", "space_group": "I23", "property": "band gap", "method": {"name": "HSE06, without phonons or spin–orbit coupling, but for the values that name the coupling", "program": "dft", "known_error": "In our tests on 31 oxides and halides of Zn, Cd, Ga, In, Ge, Sn or Sb, HSE06's gap was nearly always narrower than the measured one, by 0.55 eV on average."}, "notes": ["The change that spin–orbit coupling makes to the gap is from HSE06 made self-consistent with it."], "values": {"band_gap_eV": 3.43, "gap_type": "direct", "valence_top_at": "Γ", "conduction_bottom_at": "Γ", "least_direct_gap_eV": 3.43, "band_gap_with_spin_orbit_eV": 3.43, "least_direct_gap_with_spin_orbit_eV": 3.43}, "structure": {"cell": {"a": 9.382}, "sites": [["Sr", "8c", 0.147, 0.147, 0.147], ["Sb", "12e", 0.162, 0.5, 0], ["O", "2a", 0, 0, 0], ["O", "12d", 0.3599, 0, 0], ["O", "24f", 0.0108, 0.2885, 0.6657]], "relaxed_in": "r²SCAN", "starting_structure": "a calculated one from the Alexandria database"}, "ground_state": {"method": "r²SCAN", "program": "dft", "energy_above_hull_meV_per_atom": 32, "band_gap_eV": 2.46, "band_gap_with_spin_orbit_eV": 2.46, "magnetic_order": "none"}, "notes_on_the_results": {"notes": ["The valence bands are as high at H, to within 0.01 eV."]}, "run_times": {"this_property": ["HSE06 single point with band energies, 2 runs (29 atoms): 14 s (2×2×2 k-mesh, bands at 1 k-point) and 37 s (3×3×3 k-mesh, bands at 3 k-points) on 16 vCPUs (AMD EPYC).", "HSE06+SOC single point with band energies (29 atoms, 2×2×2 k-mesh, bands at 1 k-point): 55 s on 32 vCPUs (AMD EPYC).", "Together these used 43 vCPU-minutes."]}}